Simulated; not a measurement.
{"fragment": "CH3", "formula": "CH3", "covered_by": "(Cp)*, 7 in the cell, or 3.8 a nm²", "abbreviations": {"Cp": "cyclopentadienyl, C5H5"}, "face": "θ-CuAl₂(001)", "about": "Part of a network of reactions for the thermal atomic layer deposition of CuAl2 on itself. The slab was cut from the crystal at rev-vdW-DF2's lattice (a = 6.044, c = 4.870 Å), and is 7.1 Å thick, with its lowest 55% of atoms held and Al outermost. In rev-vdW-DF2 it had the lowest surface energy of 29 endings of 9 low-index faces that aren't polar, each in its smallest cell, at chemical potentials midway between those of the film's equilibria with its two neighbouring solids. In rev-vdW-DF2's tests of this slab with Cl, CO and an adatom, a finer k-mesh than the energies' moved an energy of adsorption by up to 0.07 eV (5.8%), a wider cell (where the site was the same) by 0.02 eV (1.8%), and more held layers by 0.10 eV (8.0%), where the percentages are of those energies' mean size. The film is taken to be this form of the crystal, though it may grow in another, or be amorphous.", "method": "Plane-wave PAW DFT in our DFT code. rev-vdW-DF2 made the structures and vibrations, from starts that learned potentials proposed, and r²SCAN+rVV10, optB88-vdW and RPBE are single points on those structures. optB88-vdW is close kin to rev-vdW-DF2, so their agreement shows little. RPBE has no dispersion, so it binds large fragments too weakly, to the slab and to each other. A star marks what is adsorbed. Energies are electronic, with no zero-point energy unless they say so. PET-MAD ran with D3 dispersion. The slab is Al80Cu30, with its lowest 60 atoms held, in a cell of 1.83 nm² by 25 Å, with a dipole correction. Its k-mesh is 2×2 shifted for structures and 3×3 for energies, which are extrapolated from a Gaussian smearing of 0.2 eV. Each energy had a search for lower electronic states. rev-vdW-DF2's also tested for a magnet, and the other methods have spin only where it found one. In a bond or a structure the slab's atoms are marked (s) and the layer's (l), and z is from the slab's highest atom under the layer alone. Atoms count as bonded within 1.22 times the sum of their covalent radii plus 0.1 Å, and hollows of different stacking aren't told apart. Wavenumbers are with the slab held still, so by the reduced mass the stretch of a bond to one of its atoms is too low, by up to about half where that atom is much the lighter. The layer is held still too, so the stretch of a heavy atom's bond to one of its light atoms can be several times too low. The layer's copies are spectators, and whatever the equation names is added to them. Every structure has that same count, which stay whole on the slab but are arranged anew, and its energy is taken against the layer alone, as its own search arranged it, which needn't be the lowest way. What is added can squeeze the spectators into the rest of a small cell, which can cost more than on a wide face at this coverage. Only a metal atom that is added, bare or in a complex, may bond to spectators, and not if one of its ligands is their like. Any other bond to one counts as another species, and so as another step. Whether such a layer would form, or last at a process's temperature, isn't tested here.", "the_layer_alone_in_rev-vdW-DF2": {"copies_by_their_bonds": {"C to 1 Al (×3)": 3, "C to 1 Al (×2)": 2, "C to 1 Al": 2}, "it_rebuilds_the_face": "It moves atoms of the slab by up to about 0.9 Å."}, "known_errors": ["Against 9 binding energies of H, O and small molecules on Ru, Rh and Ir, derived from measurements, the mean absolute error was 0.33 eV (29% of the mean size) in rev-vdW-DF2, 0.49 (43%) in r²SCAN+rVV10, 0.33 (29%) in optB88-vdW and 0.29 (25%) in RPBE. In rev-vdW-DF2, all of them were too strong. RPBE's error is mostly that of NH₃ and two alkanes, which it binds too weakly or not at all. In rev-vdW-DF2, 7 differences between them of over 0.2 eV (0.61 on average) were 25% off, and 100% had the right sign. So rev-vdW-DF2 missed our pass mark (0.2 eV and 25%, with differences under 50% off and 85% right in sign). Trends between faces are barely tested. No measured case had a halogen, a precursor or a large ligand, or was on Mo or a compound.", "That check is of clean faces. Among spectators only two values were checked, water's binding among O on Ru and CO's barrier to burning among O on Rh (with 0.44 of a layer, against the measured 0.5), and the mean absolute error was 0.18 eV (20% of the mean size) in rev-vdW-DF2, 0.33 (37%) in r²SCAN+rVV10, 0.18 (21%) in optB88-vdW and 0.27 (30%) in RPBE. These are too few for a pass.", "A lower arrangement may exist. A fragment that is no step's reactant has seldom had such a start.", "Of 161 random states and tops on covered faces, a search twice as long from another seed found one lower by over 0.1 eV for 29 (18%), by 1.12 eV at most, and only a higher one for 25. It found one for 1 of the 2 that had none.", "In 14 random cases with no spin in the narrower cells, VASP's r²SCAN+rVV10 gave the saddles' heights over their two ends within 0.008 eV of this program's on average (1.0% of their mean size), and 0.04 eV at worst."], "search": "The learned potential PET-MAD relaxed 122 starts, and then 64 changes to the lowest. Some were set aside, as it bonded to a spectator (17 starts); one of the slab's atoms left its site (12 starts); a spectator rose out of contact with the slab (11 starts); a spectator broke up (8 starts). Another learned potential relaxed the lowest again. DFT relaxed 4 of the proposed structures.", "reaction": "CH3(g) → CH3*", "its_energy_eV": {"covered": {"rev-vdW-DF2": -1.71, "r²SCAN+rVV10": -1.64, "optB88-vdW": -1.72, "RPBE": -1.22, "range": "0.50 eV, 32% of their mean size (0.08 eV without RPBE)", "signs": "agree"}, "clean": {"rev-vdW-DF2": -2.27, "r²SCAN+rVV10": -2.11, "optB88-vdW": -2.3, "RPBE": -1.95}}, "rise_from_the_clean_face_eV": {"rev-vdW-DF2": 0.56, "r²SCAN+rVV10": 0.47, "optB88-vdW": 0.58, "RPBE": 0.73, "range": "0.26 eV, 44% of their mean size (0.11 eV without RPBE)", "signs": "agree"}, "in_rev-vdW-DF2": {"bonded": "C to 1 Al", "bonded_on_the_clean_face": "C to 1 Al", "bonds_to_the_slab_Å": {"C1–Al(s)": [1.99]}, "own_bonds_Å": {"C1–H2": 1.1, "C1–H3": 1.09, "C1–H4": 1.1}, "bader_charge_e": -0.72, "bader_charges_e": {"C1": -0.73, "H2": -0.01, "H3": 0.01, "H4": 0.01}, "work_function_eV": {"the_layer_alone": 4.17, "with_it": 4.27}, "to_the_nearest_spectators_Å": ["H4–H(l) 2.11", "H3–H(l) 2.13", "H2–H(l) 2.17"], "structure_Å": "C1 0.00 0.00 1.42; H2 -1.04 -0.12 1.77; H3 0.59 -0.87 1.74; H4 0.45 0.87 1.93; Al(s) 0.20 0.47 -0.50; H(l) -0.06 2.83 2.52; H(l) 0.44 -2.53 3.05; H(l) -3.18 0.05 2.05"}, "notes": ["Some of the clean face's values are from a cell of another width."], "notes_on_the_results": {"doubts": ["CH3*, with the layer, moves an atom of the slab by about 0.93 Å, so it doesn't simply lie on the face as that was cut."]}, "run_times": ["a search for a fragment's layers with the learned potential PET-MAD (260 atoms): 10,960 s on 16 vCPUs (AMD EPYC).", "anneals by molecular dynamics, and relaxations with a learned potential, and not DFT (180 atoms): 95 s on one shared H100.", "relaxations with a learned potential, and not DFT, 2 runs (180 to 184 atoms): 2 s each on one shared H100.", "rev-vdW-DF2 relaxation of a slab in our DFT code, 9 runs (180 to 184 atoms): 311 to 1,030 s each on 16 vCPUs (AMD EPYC, Intel Xeon).", "rev-vdW-DF2 single point on a slab in our DFT code, with a search for lower electronic states, 3 runs (180 to 184 atoms): 41 to 388 s each on 16 vCPUs (AMD EPYC).", "a search for a fragment's poses with the learned potential PET-MAD (114 atoms): 247 s on 16 vCPUs (Intel Xeon).", "a search for a fragment's poses among spectators with the learned potential PET-MAD (184 atoms): 1,599 s on 16 vCPUs (AMD EPYC).", "r²SCAN+rVV10 single point on a slab in our DFT code, with a search for lower electronic states, 2 runs (180 to 184 atoms): 211 to 478 s each on 16 vCPUs (AMD EPYC, Intel Xeon).", "optB88-vdW single point on a slab in our DFT code, with a search for lower electronic states, 2 runs (180 to 184 atoms): 151 to 265 s each on 16 vCPUs (AMD EPYC, Intel Xeon).", "RPBE single point on a slab in our DFT code, with a search for lower electronic states, 2 runs (180 to 184 atoms): 99 to 123 s each on 16 vCPUs (AMD EPYC, Intel Xeon).", "rev-vdW-DF2 force constants of an adsorbate by finite differences in our DFT code (184 atoms): 645 s on 16 vCPUs (AMD EPYC)."]}